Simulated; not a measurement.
{"formula": "HfTeSe4", "space_group": "P2/m", "property": "relaxed structure and formation energy", "method": {"name": "r²SCAN+rVV10", "program": "dft", "known_error": "On layered crystals in our tests, it missed measured formation enthalpies by 0.08 eV per atom and volumes by 1.9% on average. Its competing phases and elements may have used any of our builds. Put on one zero, their energies agreed within 0.13 meV per atom in nine of ten, but about one magnetic run in fifty ended in another state."}, "notes": ["A learned potential took the relaxation's first steps, and DFT finished it. No distortion of lower symmetry was looked for, except any that an order of spins or orbitals brings, so the crystal may be unstable against one.", "The values with spin–orbit coupling rest on a further run, with no atom moved. All the others leave it out.", "The hull is built from a list of measured and predicted phases of these elements, in the same method. Most of those were relaxed by a learned potential and then loosely by DFT, which in a few left the potential's cell as it was.", "In our tests the cohesive energies of 22 transition metals missed by 0.4 eV per atom on average, and a compound carries its elements' errors in proportion.", "A label such as Se1 counts that element's sites, in the structure's order.", "The formation energy is relative to hcp Hf, trigonal Te and trigonal Se.", "Our list of phases has no other structure of this formula, so none was compared.", "Without spin–orbit coupling, a narrow gap in r²SCAN+rVV10 of a compound of Sb, Te, Hg or Tl can be too wide as well as too narrow.", "With spin–orbit coupling a gap in r²SCAN+rVV10 is usually too narrow, so it needn't be nearer the real one than the gap without."], "values": {"formation_energy_eV_per_atom": -0.756, "energy_above_hull_meV_per_atom": 31, "cohesive_energy_eV_per_atom": 4.09, "band_gap_eV": 0.95, "gap_is_direct": true, "least_direct_gap_eV": 0.95, "density_g_per_cm3": 6.43, "volume_Å3_per_atom": 26.78, "magnetic_order": "none", "formation_energy_with_spin_orbit_eV_per_atom": -0.748, "band_gap_with_spin_orbit_eV": 0.83, "least_direct_gap_with_spin_orbit_eV": 0.83, "dimensions_of_bonding": 2, "is_polar": false, "nearest_neighbours_Å": {"Hf–Se": 2.68, "Te–Se": 2.78}, "neighbours": {"Hf": "6 Se (2 at 2.68 and 4 at 2.69 Å) [HfSe₆ octahedron]", "Te": "6 Se at 2.78 Å [TeSe₆ octahedron, angles 87 to 93°]", "Se1": "1 Hf at 2.68 Å and 2 Te at 2.78 Å", "Se2": "2 Hf at 2.69 Å and 1 Te at 2.78 Å"}, "shortest_distances_of_other_pairs_Å": {"Hf–Hf": 3.84}, "lowest_mixture_of_other_formulas": [{"formula": "HfSe3", "space_group": "P2_1/m", "share_of_atoms": 0.667, "formation_energy_eV_per_atom": -1.173, "structure_is_from": "the Materials Project"}, {"formula": "Te2Se", "space_group": "C2", "share_of_atoms": 0.167, "formation_energy_eV_per_atom": -0.019, "structure_is_from": "our own calculations"}, {"formula": "TeSe2", "space_group": "C2", "share_of_atoms": 0.167, "formation_energy_eV_per_atom": -0.014, "structure_is_from": "the Materials Project"}], "energy_above_that_mixture_meV_per_atom": 31}, "structure": {"cell": {"a": 6.168, "b": 3.836, "c": 6.791, "beta": 90.71}, "sites": [["Hf", "1a", 0, 0, 0], ["Te", "1f", 0, 0.5, 0.5], ["Se", "2m", 0.258, 0, 0.32], ["Se", "2n", 0.2507, 0.5, 0.8436]], "relaxed_in": "r²SCAN+rVV10", "before_relaxation": {"source": "a calculated one from the Materials Project", "space_group": "P2/m", "cell": {"a": 6.627, "b": 3.867, "c": 6.849, "beta": 90.37}, "sites": [["Hf", "1a", 0, 0, 0], ["Te", "1f", 0, 0.5, 0.5], ["Se", "2m", 0.2424, 0, 0.3172], ["Se", "2n", 0.2353, 0.5, 0.8433]]}}, "notes_on_the_results": {"notes": ["Through its 6 Se, Hf shares edges with 2 Hf and 4 Te. Through its 6 Se, Te shares edges with 4 Hf and 2 Te.", "The strongest bonds, judged by their lengths, form layers, and the shortest contact between those is Se–Se at 3.72 Å.", "No moments survive from a start with parallel spins.", "The band gap is direct, at the zone-boundary point k = (0, 0, 0.5). Here k is in the reciprocal axes of the conventional cell."]}, "run_times": {"relaxation_and_ground_state": ["The learned potential PET-MAD, first guess at the structure, which DFT may not use (6 atoms): 10 s on 4 vCPUs (Intel Xeon).", "r²SCAN+rVV10 single point (6 atoms, 48 k-points, spin-polarised): 6 s on 4 vCPUs (AMD EPYC 9R05).", "r²SCAN+rVV10 relaxation, 3 runs (6 atoms): from 13 s (48 k-points, 7 steps) to 51 s (120 k-points, 6 steps) on 4 vCPUs, summing to 93 s.", "r²SCAN+rVV10 single point with band energies (6 atoms, 144 k-points, bands at 224 k-points): 8 s on 16 vCPUs (AMD EPYC).", "r²SCAN+rVV10 single point with band energies (6 atoms, 144 k-points, bands at 21 k-points): 17 s on 4 vCPUs (AMD EPYC).", "r²SCAN+rVV10 single point (6 atoms, 72 k-points): 6 s on 4 vCPUs (AMD EPYC).", "r²SCAN+rVV10+SOC single point with band energies, 2 runs (6 atoms, 72 k-points): 8 s (bands at 11 k-points) and 9 s (with a search for the band edges over many further k-points) on 16 vCPUs (AMD EPYC).", "Together these used 15 vCPU-minutes."]}}